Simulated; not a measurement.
{"step": "CH3NC(CH3)NCH* + O* → CH3NC(CH3)NC* + OH*", "face": "Ru(10-15)", "about": "Part of a network of reactions for the thermal atomic layer deposition of Ru on itself. The slab was cut from the crystal at rev-vdW-DF2's lattice (a = 2.711, c = 4.276 Å), and is 7.2 Å thick, with its lowest 50% of atoms held. It has narrow (0001) terraces, between steps of both close-packed sorts. In rev-vdW-DF2's tests of this slab with Cl, CO and an adatom, a finer k-mesh than the energies' moved an energy of adsorption by up to 0.01 eV (0.6%), a wider cell (where the site was the same) by 0.01 eV (0.6%), and more held layers by 0.13 eV (7.0%), where the percentages are of those energies' mean size.", "method": "Plane-wave PAW DFT in our DFT code. rev-vdW-DF2 made the structures and vibrations, from starts that learned potentials proposed, and r²SCAN+rVV10, optB88-vdW and RPBE are single points on those structures. optB88-vdW is close kin to rev-vdW-DF2, so their agreement shows little, and RPBE has no dispersion, so it binds large fragments too weakly. A star marks what is adsorbed. Each fragment is alone in its cell on a clean face, where a film that grows is crowded and rough. Energies are electronic, with no zero-point energy unless they say so. The slab is Ru80, with its lowest 40 atoms held, in a cell of 1.35 nm² by 25 Å, with a dipole correction. Its k-mesh is 2×2 shifted for structures and 3×3 for energies, which are extrapolated from a Gaussian smearing of 0.2 eV. Each energy had a search for lower electronic states. rev-vdW-DF2's also tested for a magnet, and the other methods have spin only where it found one. Wavenumbers are with the slab held still, so by the reduced mass the stretch of a bond to one of its atoms is too low, by up to about half where that atom is much the lighter. Reactants and products are each at their lowest found, and apart, from runs that aren't among those timed here. Atoms count as bonded within 1.22 times the sum of their covalent radii plus 0.1 Å, and hollows of different stacking aren't told apart.", "search": "The learned potential PET-MAD began 18 scans and 40 guesses with the bonds half made, and refined the lowest, which it also tried at 24 other places. Another learned potential climbed from 32 copies of the lowest tops. DFT tried 4 of the lowest paths, and a lower one may exist. Moves between sites and conformers are taken to be faster than the step. One calculator jumped between all these structures, which is the likely cause of any warning on its trajectory's energy.", "known_errors": ["Against 15 barriers of small molecules on Ru, Rh, Ir and NiAl, derived from measurements (three are those of functionals that match molecular beams, one of them RPBE), the mean absolute error was 0.41 eV (46% of the mean size) in rev-vdW-DF2, 0.50 (55%) in r²SCAN+rVV10, 0.35 (39%) in optB88-vdW and 0.16 (18%) in RPBE. On average rev-vdW-DF2 put the 7 from the gas 0.56 eV (77%) too low, the 5 splittings on the surface 0.29 eV (31%) too low and the 3 recombinations 0.28 eV (22%) too high. In rev-vdW-DF2, 29 differences between them of over 0.2 eV (0.87 on average) were 58% off, and 86% had the right sign. So rev-vdW-DF2 missed our pass mark (0.2 eV and 25%, with differences under 50% off and 85% right in sign). RPBE met it. Trends between faces are barely tested. No measured case had a halogen, a precursor or a large ligand, or was on Mo or a silicide.", "A random 162 steps were searched again on PET-MAD alone, about three times as hard and from another seed. In rev-vdW-DF2 its top was over 0.1 eV lower (about 14% of a typical barrier) in 24, and that much higher in 11. Only 10 of the lower ones were converged saddles that lead to the products, and those were at most 0.5 eV lower.", "As a test of the program alone, VASP made r²SCAN+rVV10 single points on the same structures for 1099 steps of smaller fragments without spin. Its barriers differed from our DFT code's by a mean 0.004 eV (0.6% of their mean size), and by at most 0.03."], "outcome": "The top is a saddle that was converged on DFT's forces, with a negative curvature along its mode. DFT relaxations from its two sides gave the structures before and after it. Those could stop at 0.05 eV/Å, so either may be a shelf and no true minimum.", "top_above_the_reactants_eV": {"rev-vdW-DF2": 1.33, "r²SCAN+rVV10": 1.4, "optB88-vdW": 1.32, "RPBE": 1.12, "range": "0.28 eV, 22% of their mean size (0.08 eV without RPBE)"}, "reaction_energy_eV": {"rev-vdW-DF2": -0.07, "r²SCAN+rVV10": -0.12, "optB88-vdW": -0.04, "RPBE": -0.31, "range": "0.27 eV, 200% of their mean size (0.08 eV without RPBE)", "signs": "agree"}, "rates": {"about": "By transition-state theory, at kT/h over the highest in free energy of the top and the two sides, with no tunnelling, diffusion or count of equivalent paths. Where two fragments meet, a constant is per site, and is to be multiplied by both coverages. The adsorbate's atoms vibrate harmonically on a rigid slab, with imaginary modes and those under 50 cm⁻¹ raised to that, which understates the entropy of what is loosely bound.", "°C": [200, 300, 400], "forward": {"rev-vdW-DF2_zero_point_change_to_the_top_eV": -0.07, "rev-vdW-DF2_prefactor_over_the_top_at_300_°C_per_s": "3.5e+13", "log10_rate_constant_per_s": {"rev-vdW-DF2": [0.1, 2.5, 4.2], "r²SCAN+rVV10": [-0.6, 1.9, 3.7], "optB88-vdW": [0.2, 2.6, 4.3], "RPBE": [2.4, 4.4, 5.8], "range": [3.0, 2.5, 2.1], "range_without_RPBE": [0.8, 0.7, 0.6]}}, "backward": {"rev-vdW-DF2_zero_point_change_to_the_top_eV": -0.06, "rev-vdW-DF2_prefactor_over_the_top_at_300_°C_per_s": "7.8e+12", "log10_rate_constant_per_s": {"rev-vdW-DF2": [-1.4, 1.1, 2.9], "r²SCAN+rVV10": [-2.6, 0.1, 2.0], "optB88-vdW": [-0.9, 1.5, 3.2], "RPBE": [-1.7, 0.9, 2.7], "range": [1.7, 1.4, 1.2], "range_without_RPBE": [1.7, 1.4, 1.2]}}}, "in_rev-vdW-DF2": {"apart": {"CH3NC(CH3)NCH*": "C to 2 Ru; N to 2 Ru; N to 1 Ru", "O*": "O to 2 Ru", "CH3NC(CH3)NC*": "C to 4 Ru; N to 1 Ru (×2)", "OH*": "O to 2 Ru"}, "along_the_path": {"before": {"eV_against_the_top_on_the_structures_mesh": -1.15, "parting_C1–H2_Å": 1.1, "forming_H2–O14_Å": 2.24, "bonded": "C to 2 Ru; N to 2 Ru; N to 1 Ru; O to 2 Ru"}, "top": {"eV_against_the_top_on_the_structures_mesh": 0.0, "parting_C1–H2_Å": 1.78, "forming_H2–O14_Å": 1.04, "bonded": "C to 2 Ru; N to 2 Ru; N to 1 Ru; O to 2 Ru"}, "after": {"eV_against_the_top_on_the_structures_mesh": -0.63, "parting_C1–H2_Å": 3.9, "forming_H2–O14_Å": 0.98, "bonded": "C to 3 Ru; N to 1 Ru (×2); O to 2 Ru"}}, "at_the_top": {"bonds_to_the_slab_Å": {"C1–Ru(s)": [1.99, 2.27], "N3–Ru(s)": [2.13, 2.22], "N9–Ru(s)": [2.08], "O14–Ru(s)": [2.04, 2.06]}, "own_bonds_Å": {"C1–N3": 1.34, "N3–C4": 1.39, "C4–C5": 1.49, "C4–N9": 1.31, "N9–C10": 1.46}, "bader_charge_e": -1.2, "bader_charges_e": {"C1": 0.09, "N3": -1.24, "C4": 0.98, "C5": 0.03, "N9": -1.1, "C10": 0.33, "O14": -1.03}, "work_function_eV": {"clean": 4.87, "with_it": 4.07}, "d_band_centre_of_the_bonded_atoms_when_clean_eV": -1.41, "largest_move_of_a_slab_atom_Å": 0.13, "wavenumbers_cm-1": "48i 52 68 93 129 139 171 199 226 254 305 312 344 383 452 516 566 598 795 934 942 996 1019 1060 1072 1118 1213 1313 1352 1382 1406 1415 1435 1439 1522 2317 2921 2930 2987 3000 3003 3067", "structure_Å": "C1 0.00 0.00 0.78; H2 1.68 0.26 1.30; N3 -1.08 0.71 1.15; C4 -1.30 1.63 2.16; C5 -0.48 1.53 3.39; H6 0.56 1.84 3.15; H7 -0.43 0.49 3.74; H8 -0.85 2.16 4.20; N9 -2.21 2.53 1.87; C10 -2.58 3.55 2.86; H11 -2.89 3.08 3.81; H12 -3.43 4.12 2.46; H13 -1.74 4.24 3.05; O14 2.70 0.43 1.34; Ru(s) -0.50 1.50 -0.85; Ru(s) -0.12 -1.23 -0.78; Ru(s) -2.54 -0.11 -0.16; Ru(s) -2.81 2.64 -0.12; Ru(s) 3.24 1.96 0.06; Ru(s) 3.56 -0.89 0.05"}}, "run_times": ["a search for a fragment's poses with the learned potential PET-MAD (93 atoms): 838 s on 16 vCPUs (AMD EPYC).", "a search for a step's saddles with the learned potential PET-MAD (94 atoms): 1,589 s on 16 vCPUs (AMD EPYC).", "rev-vdW-DF2 search for a saddle and its ends in our DFT code, with the learned potential PET-MAD choosing the steps, 2 runs (94 atoms): 617 to 1,501 s each on 16 vCPUs (AMD EPYC).", "rev-vdW-DF2 relaxation of a slab in our DFT code (80 atoms): 45 s on 16 vCPUs (AMD EPYC).", "rev-vdW-DF2 single point on a slab in our DFT code, with a search for lower electronic states, 3 runs (80 to 94 atoms): 31 to 439 s each on 16 vCPUs (AMD EPYC).", "r²SCAN+rVV10 single point on a slab in our DFT code, with a search for lower electronic states, 2 runs (80 to 94 atoms): 170 to 287 s each on 16 vCPUs (AMD EPYC).", "optB88-vdW single point on a slab in our DFT code, with a search for lower electronic states, 2 runs (80 to 94 atoms): 45 to 89 s each on 16 vCPUs (AMD EPYC).", "RPBE single point on a slab in our DFT code, with a search for lower electronic states, 2 runs (80 to 94 atoms): 39 to 148 s each on 16 vCPUs (AMD EPYC, Intel Xeon).", "searches for saddles and their ends with a learned potential, and not DFT (94 atoms): 14 s on one shared H100.", "rev-vdW-DF2 force constants of an adsorbate by finite differences in our DFT code, 3 runs (94 atoms): 482 to 909 s each on 16 vCPUs (AMD EPYC, Intel Xeon)."]}